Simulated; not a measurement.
{"formula": "ZnScInSe3", "space_group": "Cmcm", "property": "large polarons", "method": {"name": "r²SCAN+rVV10, by Fröhlich's model and Feynman's solution of it, from the band masses, the Born charges and the vibrations at Γ, with the response to a field in r²SCAN", "program": "dft", "known_error": "In our tests on six simple semiconductors and halides, the electrons' coupling lay within 20% of the value that follows from measurements in five (listed by Devreese, arXiv:cond-mat/0004497) and was half of it in CuCl (whose measured phonon we took from memory), and holes, edges of d or f bands and compounds of Pb, Bi or Po weren't tested."}, "notes": ["Spin–orbit coupling is left out. Where an edge is made of the levels of In or Se, other than s levels, it can change that carrier's mass severalfold, and the other values change with the mass.", "Masses are in electron masses, at the polar phonons' energy from each band edge, and α is the Fröhlich coupling. The model leaves out short-range forces, which can trap a carrier whatever its α.", "Here k is in the reciprocal vectors of the cell that is given.", "The remaining notes are on the crystal's structure and ground state.", "The gap in r²SCAN+rVV10 is typically 20 to 30% too narrow, by our tests."], "caution": "Some of these results are doubtful; see the notes after them.", "structure": {"cell": {"a": 3.919, "b": 14.25, "c": 10.356}, "sites": [["Zn", "4c", 0, 0.4607, 0.25], ["Sc", "4a", 0, 0, 0], ["In", "4c", 0, 0.7494, 0.25], ["Se", "4c", 0, 0.0669, 0.25], ["Se", "8f", 0, 0.3718, 0.0517]], "relaxed_in": "r²SCAN+rVV10", "starting_structure": "a calculated one from the Open Quantum Materials Database"}, "values": {"electron_frohlich_coupling": null, "electron_polaron_binding_meV": null, "electron_polaron_mass_m_e": null, "hole_frohlich_coupling": null, "hole_polaron_binding_meV": null, "hole_polaron_mass_m_e": null, "mean_longitudinal_polar_phonon_meV": null}, "ground_state": {"method": "r²SCAN+rVV10", "program": "dft", "energy_above_hull_meV_per_atom": 64, "magnetic_order": "none"}, "notes_on_the_results": {"notes": ["A polar vibration is so soft that the coupling depends on small errors in the forces. The lowest polar one lies at 17 cm⁻¹, and its kinetic energy is 73% In and 17% Se. Adding (2.5 meV)² to the square of each vibration's energy changes the coupling by more than our limit of 8%.", "ε∞ is 9.27 and ε₀ is too large to be sure of, and 1/ε∞ − 1/ε₀, as a mean over directions, is 0.0873. The longitudinal polar modes that screen most lie between 4 and 34 meV. One mean stands for them only roughly. Of all this, only ε∞ counts as a value.", "Electrons, at the zone-boundary point k = (0.5, 0.5, 0.5): the conductivity mass is 0.74, and α uses ⟨√m⟩² = 0.85, over 2 bands. Summed over the polar modes, α is 2.67, and with a mean phonon of 15 meV the length √(ħ/2mω) is 17.3 Å. The polaron is bound by 41.2 meV, and its mass is 1.5. With the band's anisotropy, the coupling is taken to add to the polaron's mass as α = 3.20 would in a round band. The bands' mixing, which is left out, would make the polaron heavier. By direction and band, the masses run from about 0.36 to 2.1 or more, so one mass stands for them only roughly. None of these numbers for the electrons counts as a value, since they rest on that soft vibration, and since in r²SCAN+rVV10 another valley at the zone-boundary point k = (0.5, 0.5, 0), or a flat stretch of the band, lies within 0.05 eV of their edge, and the model leaves that out.", "Holes, at the zone-boundary point k = (0, 1, 0): the conductivity mass is 1.0, and α uses ⟨√m⟩² = 1.5. Summed over the polar modes, α is 3.33, and with a mean phonon of 15 meV the length √(ħ/2mω) is 13.1 Å. The polaron is bound by 53.0 meV, and its mass is 5.6. With the band's anisotropy, the coupling is taken to add to the polaron's mass as α = 5.62 would in a round band. By direction and band, the masses run from about 0.34 to 3.9 or more, so one mass stands for them only roughly. The polaron's mass is unsure, since at so strong a coupling it rises steeply with any error in α, and the carrier may trap itself. None of these numbers for the holes counts as a value, since they rest on that soft vibration.", "The lowest vibration at Γ, at 17 cm⁻¹, is too near zero to tell whether the crystal would distort.", "With so narrow a calculated gap, ε∞ and a light band's mass can be far off, and the polarons' values with them."]}, "run_times": {"this_property": ["r²SCAN+rVV10 finite-difference Γ-point phonons with their ground state, 2 runs (12 atoms): 61 s (96 k-points) and 8.4 min (320 k-points) on 16 vCPUs.", "r²SCAN DFPT permittivity and Born charges with their ground state (12 atoms, 96 k-points, further k-points of its own for the field's response): 97 s on 16 vCPUs (Intel Xeon).", "r²SCAN+rVV10 single point with band energies, 2 runs (12 atoms, 48 k-points): 8 s (bands at 91 k-points) and 15 s (bands at 56 k-points) on 16 vCPUs.", "r²SCAN+rVV10 single point with band energies, 4 runs (12 atoms, 48 k-points): from 7 s (bands at 4 k-points) to 11 s (bands at 23 k-points) on 4 vCPUs (Intel Xeon), summing to 37 s.", "Together these used 3.1 vCPU-hours."]}}